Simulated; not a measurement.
{"material": "amorphous B₀.₈P₀.₂O₁.₇ on monolayer WS₂", "family": "amorphous insulators on monolayer channels", "design": {"channel": "WS2", "host": "B", "guest": "P", "share": 0.2, "nitrogen": 0}, "what": "one periodic stack of amorphous B₀.₈P₀.₂O₁.₇ and monolayer WS₂, with two interfaces", "formula": "W12B40H8O89P10S24", "method": "A stack is periodic, with one perfect trigonal prismatic sheet of 12 formula units between the two faces of a film of the insulator. The film was melted and quenched alone by the learned potential PET-MAD, with every mass set to 25 u, and four hydrogens on each face, which extra anions balance (two H₂O in an oxide). Restraints kept it within 21 Å, the anions apart, and each hydrogen on an anion near its face. That potential, with D3's dispersion, laid the sheet on the film and set the stack's height. Then r²SCAN+rVV10 relaxed its atoms for up to about eight steps at Γ, and r²SCAN at one other k-point lined up the sheet and the film's middle by the potentials at their atoms. The insulator's edges are medians over 6 cells of the glass alone, which PET-MAD quenched and r²SCAN relaxed. They are from PBE0 with 1/ε∞ of exact exchange, in one snapshot of PET-MAD's zero-point and 300 K vibrations. The sheet is cut from the 2H crystal, as r²SCAN+rVV10 relaxes that. Its edges are the free sheet's in HSE06, each moved as spin–orbit coupling moves r²SCAN's. The code is our DFT code, but for the crystal, the spin–orbit shifts and the glass's ε∞, which are VASP's.", "check_against_measurements": {"summary": "This method failed its check, against 20 barriers for holes by photoemission on MoS₂ and WS₂ of one or more layers. A change of insulator was 1.31 eV off (root mean square), where 0.5 was allowed and predicting no change gives 1.28. The values were 1.0 eV off, and the worst, one each of TiO₂ and ZnO, 2.5 eV. Three changes of channel on silica were 0.95 eV off, against 0.57. Six conduction edges by internal photoemission were from 0.4 eV too low to 1.4 eV too high. These figures are from before hydrogen was tethered to the anions in the melt. The channel's gap, which the barrier for electrons subtracts, is unchecked, as are the density, the permittivity and the bonds.", "properties": {}}, "caveats": ["The barriers rest on the dipoles of the film's faces, which the potential and the assumed amount of hydrogen set, and the standard errors leave that out. The potential feels no long-range field, and nothing keeps a film unpolarised. So a stack's barriers are for the film's middle, between faces whose own can differ by 2 eV. An insulator that is grown on a sheet may meet it quite differently, and its screening of the sheet's gap isn't included.", "A stack has a gap if r²SCAN gives it over 0.3 eV at its one k-point. The others are averaged in, and the mean is unsound if they are the majority.", "By our own rule, a cell is partly crystallised if its cations' strongest Bragg peak is over half a perfect crystal's. Glassy ones have 0.15 to 0.4 of it, and some lie between.", "The hybrid's gaps of these glasses can miss those of real films by about 2 eV either way. Silica's is 9.9 eV against a measured 8.9 (Afanas'ev and Stesmans, 2000).", "The quick quench leaves defects in some films, such as molecules of water, or silicon with under four anions."], "this_stack": {"electron_barrier_ev": 3.667, "hole_barrier_ev": 4.247, "r2scan_gap_at_one_k_point_ev": 2.455}, "mean_of_all_stacks": {"electron_barrier_ev": 3.756, "hole_barrier_ev": 4.152, "percent_with_a_gap": 62.5}, "partly_crystallised": false, "strongest_bragg_peak_of_the_cations": 0.157, "closest_pair_across_without_hydrogen": {"atoms": "S–O", "angstrom": 2.92}, "hydrogens_on_no_anion": 0, "oxygens_with_two_or_more_hydrogens": 0, "quench_ps": 14.7, "structure_from_learned_potential": {"lattice_angstrom": [[10.97, 0.0, 0.0], [-5.485, 9.5, 0.0], [0.0, 0.0, 26.451]], "sites_fractional": [["W", 0.1706, 0.6597, 0.0567], ["S", 0.8366, 0.3272, 0.998], ["S", 0.8374, 0.3263, 0.1155], ["W", 0.3374, 0.9923, 0.0565], ["S", 0.0041, 0.6596, 0.9974], ["S", 0.0042, 0.6609, 0.1154], ["W", 0.1708, 0.1593, 0.0553], ["S", 0.8373, 0.8264, 0.9967], ["S", 0.8374, 0.8273, 0.1149], ["W", 0.3378, 0.4929, 0.0556], ["S", 0.0041, 0.1609, 0.9966], ["S", 0.0048, 0.1602, 0.1147], ["W", 0.5043, 0.8267, 0.0562], ["S", 0.1704, 0.4935, 0.9971], ["S", 0.1712, 0.4927, 0.1149], ["W", 0.5049, 0.3266, 0.056], ["S", 0.1722, 0.9927, 0.997], ["S", 0.1703, 0.9936, 0.115], ["W", 0.6704, 0.6599, 0.0561], ["S", 0.3381, 0.3263, 0.9963], ["S", 0.3373, 0.3251, 0.1134], ["W", 0.8371, 0.9935, 0.0555], ["S", 0.5041, 0.6603, 0.9968], ["S", 0.503, 0.6594, 0.1151], ["W", 0.6709, 0.159, 0.0566], ["S", 0.3367, 0.8256, 0.9977], ["S", 0.3378, 0.8261, 0.1157], ["W", 0.8371, 0.4937, 0.0569], ["S", 0.5045, 0.1591, 0.9979], ["S", 0.504, 0.1593, 0.1155], ["W", 0.0039, 0.8268, 0.0559], ["S", 0.6716, 0.4935, 0.9973], ["S", 0.6702, 0.4936, 0.1156], ["W", 0.004, 0.3266, 0.0564], ["S", 0.6699, 0.9937, 0.9967], ["S", 0.6718, 0.9929, 0.115], ["B", 0.3453, 0.3123, 0.4173], ["B", 0.2447, 0.7379, 0.7512], ["P", 0.4042, 0.9245, 0.78], ["O", 0.254, 0.2423, 0.769], ["O", 0.862, 0.2325, 0.3646], ["P", 0.8998, 0.356, 0.7606], ["O", 0.4256, 0.9815, 0.6049], ["O", 0.2609, 0.7028, 0.6459], ["O", 0.2134, 0.6682, 0.5277], ["B", 0.1956, 0.9186, 0.3232], ["B", 0.6394, 0.1261, 0.4385], ["O", 0.5386, 0.1545, 0.677], ["O", 0.827, 0.5341, 0.5571], ["O", 0.4618, 0.236, 0.2316], ["B", 0.7891, 0.1123, 0.5923], ["P", 0.0541, 0.2871, 0.5656], ["O", 0.3347, 0.8658, 0.4495], ["O", 0.4346, 0.6462, 0.6671], ["O", 0.9878, 0.4713, 0.2173], ["O", 0.2853, 0.3779, 0.212], ["O", 0.2724, 0.0529, 0.287], ["O", 0.5949, 0.5645, 0.645], ["O", 0.6864, 0.1488, 0.6021], ["O", 0.3915, 0.3367, 0.6496], ["B", 0.6768, 0.1251, 0.8], ["B", 0.3622, 0.6718, 0.6314], ["O", 0.3357, 0.4093, 0.388], ["O", 0.1249, 0.2897, 0.5132], ["P", 0.4722, 0.0909, 0.8673], ["O", 0.3621, 0.003, 0.8185], ["B", 0.7356, 0.1157, 0.3556], ["O", 0.7882, 0.4349, 0.8863], ["O", 0.7656, 0.0803, 0.8213], ["O", 0.1083, 0.25, 0.6099], ["B", 0.5801, 0.6372, 0.2902], ["O", 0.6728, 0.436, 0.7999], ["P", 0.4257, 0.1581, 0.284], ["O", 0.041, 0.9389, 0.8848], ["B", 0.1761, 0.1563, 0.7316], ["B", 0.1617, 0.7408, 0.6399], ["O", 0.4949, 0.5978, 0.2473], ["O", 0.3902, 0.6652, 0.5815], ["O", 0.0605, 0.1868, 0.3433], ["B", 0.7606, 0.3744, 0.4148], ["O", 0.9085, 0.444, 0.7119], ["O", 0.2974, 0.4364, 0.3025], ["O", 0.8715, 0.2466, 0.888], ["B", 0.5673, 0.4861, 0.8005], ["B", 0.7076, 0.9352, 0.6592], ["O", 0.6335, 0.0671, 0.3911], ["O", 0.5598, 0.9985, 0.7718], ["O", 0.5811, 0.9469, 0.6625], ["O", 0.1552, 0.9023, 0.4804], ["O", 0.9729, 0.9041, 0.4291], ["B", 0.3874, 0.475, 0.3436], ["O", 0.3081, 0.1123, 0.6097], ["O", 0.6842, 0.7981, 0.6655], ["O", 0.096, 0.6922, 0.4348], ["B", 0.3022, 0.9863, 0.6114], ["B", 0.3823, 0.3513, 0.7804], ["B", 0.9928, 0.5619, 0.4499], ["O", 0.2738, 0.6629, 0.3449], ["O", 0.4654, 0.9868, 0.9033], ["O", 0.1007, 0.8103, 0.2903], ["B", 0.0017, 0.9021, 0.3789], ["O", 0.9885, 0.3145, 0.2798], ["O", 0.86, 0.6548, 0.839], ["P", 0.8031, 0.4936, 0.8323], ["O", 0.131, 0.6197, 0.7388], ["O", 0.4725, 0.8441, 0.3067], ["O", 0.8753, 0.5023, 0.4201], ["O", 0.8631, 0.6431, 0.3029], ["O", 0.715, 0.733, 0.2844], ["P", 0.0085, 0.2843, 0.3364], ["O", 0.4898, 0.4534, 0.7529], ["O", 0.6117, 0.1745, 0.8372], ["B", 0.3442, 0.8019, 0.3316], ["O", 0.9383, 0.078, 0.8756], ["O", 0.4756, 0.282, 0.3213], ["O", 0.8879, 0.8468, 0.3466], ["P", 0.5596, 0.0664, 0.6404], ["O", 0.0322, 0.6501, 0.6619], ["B", 0.5215, 0.4272, 0.6319], ["B", 0.3055, 0.1949, 0.6477], ["O", 0.0986, 0.4332, 0.3618], ["O", 0.6333, 0.6276, 0.8179], ["B", 0.7133, 0.4621, 0.5776], ["O", 0.6772, 0.3549, 0.3722], ["O", 0.0677, 0.0539, 0.4986], ["O", 0.4585, 0.2909, 0.4108], ["O", 0.8174, 0.8479, 0.8422], ["B", 0.4484, 0.9098, 0.4799], ["O", 0.5814, 0.9727, 0.2239], ["B", 0.7656, 0.7106, 0.8324], ["O", 0.3002, 0.8795, 0.7331], ["B", 0.1349, 0.5646, 0.3422], ["O", 0.4232, 0.1913, 0.8848], ["O", 0.3054, 0.8954, 0.3418], ["O", 0.8906, 0.1966, 0.5571], ["O", 0.5642, 0.0404, 0.4764], ["O", 0.2588, 0.5837, 0.2347], ["O", 0.0104, 0.3206, 0.7667], ["O", 0.5227, 0.096, 0.2933], ["O", 0.0296, 0.577, 0.3209], ["O", 0.5884, 0.3822, 0.5978], ["O", 0.7216, 0.2661, 0.4478], ["O", 0.2543, 0.2391, 0.4541], ["B", 0.9198, 0.3744, 0.2537], ["O", 0.7815, 0.326, 0.2638], ["B", 0.5702, 0.6695, 0.6597], ["B", 0.0257, 0.5735, 0.7022], ["O", 0.2125, 0.1281, 0.687], ["O", 0.8026, 0.0234, 0.7059], ["B", 0.5401, 0.3107, 0.3701], ["O", 0.0066, 0.4885, 0.4891], ["O", 0.5257, 0.5748, 0.3365], ["O", 0.1365, 0.9535, 0.3644], ["O", 0.915, 0.4691, 0.8056], ["O", 0.7464, 0.2378, 0.7624], ["P", 0.5726, 0.9841, 0.2783], ["O", 0.0308, 0.0699, 0.7448], ["B", 0.0025, 0.6801, 0.3048], ["P", 0.3297, 0.5054, 0.2485], ["O", 0.1798, 0.8621, 0.6193], ["O", 0.713, 0.0496, 0.3089], ["B", 0.3512, 0.7183, 0.5421], ["B", 0.1, 0.5333, 0.5277], ["B", 0.8267, 0.7439, 0.3122], ["O", 0.4566, 0.8268, 0.5167], ["O", 0.4387, 0.3782, 0.8295], ["B", 0.0653, 0.9497, 0.4685], ["B", 0.1942, 0.817, 0.4559], ["O", 0.0869, 0.445, 0.5671], ["B", 0.8556, 0.1316, 0.8603], ["B", 0.9174, 0.0505, 0.7243], ["O", 0.3342, 0.7609, 0.793], ["B", 0.147, 0.1919, 0.4883], ["O", 0.7915, 0.0059, 0.6156], ["B", 0.9327, 0.9529, 0.8668], ["H", 0.7525, 0.3884, 0.2496], ["H", 0.0907, 0.5134, 0.2191], ["H", 0.4643, 0.1836, 0.2019], ["H", 0.325, 0.3186, 0.2197], ["H", 0.9374, 0.2669, 0.9153], ["H", 0.8073, 0.3544, 0.8884], ["H", 0.4307, 0.2729, 0.8606], ["H", 0.0298, 0.8473, 0.879]]}, "structure_after_r2scan": {"lattice_angstrom": [[10.97, 0.0, 0.0], [-5.485, 9.5, 0.0], [0.0, 0.0, 26.451]], "sites_fractional": [["W", 0.1761, 0.6241, 0.0569], ["S", 0.8423, 0.2908, 0.998], ["S", 0.8432, 0.2908, 0.1162], ["W", 0.3427, 0.9571, 0.0567], ["S", 0.0097, 0.6237, 0.9971], ["S", 0.0096, 0.626, 0.1156], ["W", 0.176, 0.1235, 0.0556], ["S", 0.8423, 0.7908, 0.9967], ["S", 0.8431, 0.7912, 0.1155], ["W", 0.3429, 0.4574, 0.0564], ["S", 0.0087, 0.1244, 0.9967], ["S", 0.0099, 0.1236, 0.1155], ["W", 0.5094, 0.7909, 0.0567], ["S", 0.1761, 0.4577, 0.9973], ["S", 0.1764, 0.4571, 0.1159], ["W", 0.5101, 0.2911, 0.0565], ["S", 0.1774, 0.9571, 0.9965], ["S", 0.1753, 0.9574, 0.1155], ["W", 0.676, 0.6244, 0.0564], ["S", 0.3438, 0.2912, 0.9968], ["S", 0.3421, 0.2888, 0.1148], ["W", 0.8424, 0.9574, 0.0562], ["S", 0.5093, 0.6245, 0.9971], ["S", 0.5094, 0.624, 0.1158], ["W", 0.6764, 0.1235, 0.0572], ["S", 0.3419, 0.79, 0.9977], ["S", 0.3429, 0.7908, 0.1163], ["W", 0.843, 0.458, 0.0568], ["S", 0.5107, 0.1245, 0.9983], ["S", 0.5094, 0.1243, 0.1165], ["W", 0.0096, 0.7912, 0.0559], ["S", 0.6764, 0.4577, 0.9972], ["S", 0.6761, 0.4582, 0.1161], ["W", 0.0098, 0.2909, 0.0567], ["S", 0.6755, 0.9576, 0.9971], ["S", 0.6768, 0.9567, 0.1161], ["B", 0.3598, 0.3555, 0.4236], ["B", 0.223, 0.7078, 0.7448], ["P", 0.3821, 0.8855, 0.7783], ["O", 0.2258, 0.236, 0.7741], ["O", 0.8685, 0.2405, 0.3656], ["P", 0.8545, 0.3319, 0.747], ["O", 0.4152, 0.9906, 0.5992], ["O", 0.2582, 0.7195, 0.6479], ["O", 0.2043, 0.6932, 0.5332], ["B", 0.2016, 0.9382, 0.3268], ["B", 0.6399, 0.1321, 0.4384], ["O", 0.5466, 0.1796, 0.6644], ["O", 0.8381, 0.5638, 0.556], ["O", 0.4725, 0.2529, 0.2362], ["B", 0.79, 0.1227, 0.5861], ["P", 0.053, 0.322, 0.5758], ["O", 0.3167, 0.8739, 0.4514], ["O", 0.4386, 0.673, 0.6682], ["O", 0.9979, 0.4835, 0.2187], ["O", 0.3264, 0.412, 0.2109], ["O", 0.2796, 0.0621, 0.2872], ["O", 0.5963, 0.5899, 0.6462], ["O", 0.68, 0.1523, 0.59], ["O", 0.3934, 0.3579, 0.6443], ["B", 0.6504, 0.0987, 0.792], ["B", 0.3619, 0.6921, 0.6328], ["O", 0.3373, 0.4347, 0.3894], ["O", 0.1613, 0.3389, 0.5332], ["P", 0.4639, 0.0495, 0.8681], ["O", 0.3434, 0.9452, 0.8242], ["B", 0.7427, 0.1231, 0.3565], ["O", 0.7998, 0.4085, 0.883], ["O", 0.7536, 0.0664, 0.8081], ["O", 0.082, 0.2931, 0.6271], ["B", 0.5932, 0.6688, 0.2961], ["O", 0.6547, 0.4002, 0.8037], ["P", 0.4314, 0.1731, 0.2882], ["O", 0.057, 0.9378, 0.8526], ["B", 0.1695, 0.1739, 0.7286], ["B", 0.155, 0.7509, 0.6395], ["O", 0.5147, 0.6347, 0.252], ["O", 0.3842, 0.682, 0.5825], ["O", 0.074, 0.2056, 0.345], ["B", 0.759, 0.381, 0.4164], ["O", 0.8764, 0.437, 0.7034], ["O", 0.3122, 0.4565, 0.302], ["O", 0.8521, 0.2081, 0.8816], ["B", 0.547, 0.4485, 0.809], ["B", 0.7176, 0.9651, 0.6589], ["O", 0.6421, 0.0709, 0.3927], ["O", 0.5346, 0.9716, 0.7646], ["O", 0.5779, 0.9632, 0.6551], ["O", 0.159, 0.939, 0.4844], ["O", 0.0065, 0.9855, 0.4317], ["B", 0.3952, 0.4972, 0.345], ["O", 0.3028, 0.1255, 0.6095], ["O", 0.6895, 0.8257, 0.669], ["O", 0.0705, 0.72, 0.4414], ["B", 0.295, 0.9983, 0.6106], ["B", 0.3604, 0.3261, 0.7875], ["B", 0.9828, 0.5822, 0.453], ["O", 0.2735, 0.6765, 0.3456], ["O", 0.4804, 0.9556, 0.9027], ["O", 0.098, 0.8261, 0.2974], ["B", 0.025, 0.958, 0.3825], ["O", 0.9962, 0.3263, 0.2815], ["O", 0.854, 0.6244, 0.8343], ["P", 0.7938, 0.4626, 0.8306], ["O", 0.1058, 0.5912, 0.732], ["O", 0.4739, 0.8606, 0.3087], ["O", 0.8674, 0.513, 0.4225], ["O", 0.8643, 0.672, 0.3209], ["O", 0.7276, 0.7698, 0.294], ["P", 0.0161, 0.298, 0.3378], ["O", 0.4718, 0.4304, 0.7618], ["O", 0.5898, 0.141, 0.8323], ["B", 0.3453, 0.8167, 0.3335], ["O", 0.9329, 0.0575, 0.8563], ["O", 0.4667, 0.2909, 0.3269], ["O", 0.9055, 0.8952, 0.353], ["P", 0.5577, 0.0793, 0.6308], ["O", 0.0216, 0.6501, 0.6572], ["B", 0.5237, 0.4554, 0.6293], ["B", 0.3163, 0.2141, 0.6485], ["O", 0.1012, 0.4471, 0.3629], ["O", 0.6158, 0.5852, 0.831], ["B", 0.721, 0.497, 0.5748], ["O", 0.6725, 0.3563, 0.3744], ["O", 0.0981, 0.1087, 0.507], ["O", 0.4689, 0.3287, 0.4158], ["O", 0.8028, 0.8124, 0.8454], ["B", 0.4354, 0.9194, 0.4793], ["O", 0.5769, 0.9946, 0.2259], ["B", 0.7525, 0.6752, 0.8366], ["O", 0.2661, 0.8531, 0.7364], ["B", 0.1341, 0.5783, 0.3442], ["O", 0.4049, 0.1402, 0.8873], ["O", 0.3077, 0.91, 0.3458], ["O", 0.9023, 0.2171, 0.5551], ["O", 0.5498, 0.05, 0.474], ["O", 0.27, 0.5992, 0.2349], ["O", 0.9582, 0.2783, 0.7423], ["O", 0.5317, 0.1159, 0.3003], ["O", 0.0254, 0.5918, 0.327], ["O", 0.5935, 0.4198, 0.5925], ["O", 0.7263, 0.2719, 0.4483], ["O", 0.2834, 0.3079, 0.4662], ["B", 0.9279, 0.3832, 0.2534], ["O", 0.7874, 0.3297, 0.2607], ["B", 0.5761, 0.6986, 0.6614], ["B", 0.0045, 0.5634, 0.6955], ["O", 0.2461, 0.1563, 0.6923], ["O", 0.7991, 0.0696, 0.6977], ["B", 0.539, 0.3275, 0.3741], ["O", 0.0065, 0.5104, 0.4906], ["O", 0.5341, 0.5984, 0.3408], ["O", 0.1546, 0.9883, 0.3678], ["O", 0.8953, 0.429, 0.7968], ["O", 0.7045, 0.2163, 0.7532], ["P", 0.5743, 0.0014, 0.2806], ["O", 0.0268, 0.1103, 0.7221], ["B", 0.9997, 0.6995, 0.3152], ["P", 0.351, 0.5313, 0.2487], ["O", 0.1729, 0.8748, 0.6214], ["O", 0.7174, 0.0594, 0.3094], ["B", 0.3436, 0.7363, 0.544], ["B", 0.09, 0.559, 0.5319], ["B", 0.8371, 0.7817, 0.3233], ["O", 0.4474, 0.8365, 0.5152], ["O", 0.4196, 0.3349, 0.8356], ["B", 0.0879, 0.0079, 0.4732], ["B", 0.1813, 0.8419, 0.4598], ["O", 0.0679, 0.4727, 0.5728], ["B", 0.8417, 0.1052, 0.8481], ["B", 0.9251, 0.1432, 0.7179], ["O", 0.323, 0.7201, 0.7812], ["B", 0.1794, 0.2485, 0.5013], ["O", 0.7926, 0.0189, 0.6105], ["B", 0.9315, 0.9333, 0.8509], ["H", 0.7535, 0.3777, 0.2394], ["H", 0.1009, 0.5254, 0.2202], ["H", 0.4691, 0.1961, 0.2071], ["H", 0.3738, 0.3598, 0.2191], ["H", 0.9162, 0.2218, 0.909], ["H", 0.8133, 0.3221, 0.8839], ["H", 0.4091, 0.2223, 0.8649], ["H", 0.0493, 0.8466, 0.8517]]}, "definitions": "The barrier for holes is the channel's valence edge less the insulator's, and that for electrons is the insulator's conduction edge less the channel's. By our own rule, the glass's valence edge passes over one filled level for every 20 anions, which in oxides usually puts it 0.2 to 0.7 eV under the highest, and with nitrogen can put it further. Its conduction edge passes over up to as many empty levels that are spread over fewer than ten atoms.", "run_times": ["r²SCAN and HSE06 on the channel in our DFT code, 2 runs (3 to 12 atoms): 22 to 28 s each on 16 vCPUs (AMD EPYC, Intel Xeon).", "melt, quench and vibrations of the glass with PET-MAD, 6 runs (124 atoms): 1,064 to 1,942 s each on 4 vCPUs (Intel Xeon).", "r²SCAN relaxation of the glass in our DFT code, 6 runs (124 atoms): 402 to 714 s each on 16 vCPUs (AMD EPYC).", "levels of the glass in our DFT code, once with HSE06 and twice with dielectric-dependent PBE0, 6 runs (124 atoms): 261 to 465 s each on 16 vCPUs (AMD EPYC, Intel Xeon).", "melt and quench of the film with PET-MAD, 16 runs (147 atoms): 931 to 3,254 s each on 4 vCPUs (AMD EPYC, Intel Xeon).", "relaxation of the sheet on the film with PET-MAD and D3, 16 runs (183 atoms): 341 to 824 s each on 4 vCPUs (AMD EPYC, Intel Xeon).", "r²SCAN+rVV10 relaxation of the stack in our DFT code, 16 runs (183 atoms): 63 to 159 s each on 16 vCPUs (AMD EPYC)."]}